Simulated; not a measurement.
{"formula": "Ti4Ni3Pt2", "space_group": "C2/m", "property": "altermagnetism and spin splitting", "method": {"name": "r²SCAN", "program": "dft", "known_error": "Its classing of a given order agreed with a second analysis for all 137 antiferromagnets in our tests, so it is as sure as the calculated order and structure."}, "notes": ["The values leave out spin–orbit coupling.", "The remaining notes are on the crystal's structure and ground state.", "r²SCAN can give a metal moments that are too large, or that the real one lacks, and can choose the wrong order."], "structure": {"cell": {"a": 8.407, "b": 3.805, "c": 8.186, "beta": 107.6}, "sites": [["Ti", "4i", 0.0266, 0, 0.3442], ["Ti", "4i", 0.3382, 0, 0.1087], ["Ni", "2a", 0, 0, 0], ["Ni", "4i", 0.342, 0, 0.4469], ["Pt", "4i", 0.3221, 0, 0.7744]], "relaxed_in": "r²SCAN", "starting_structure": "a calculated one from the Alexandria database"}, "values": {"is_altermagnet": false, "largest_spin_moment_within_a_sphere_μB": 0.53}, "ground_state": {"method": "r²SCAN", "program": "dft", "energy_above_hull_meV_per_atom": 95, "magnetic_order": "antiferromagnetic"}, "notes_on_the_results": {"notes": ["In the calculated order, spins are parallel out to 2.72 Å, and opposed in all of the Ti2–Ti2 pairs at 3.67 Å and in none at 3.80 Å. An element's sites are numbered as they come in the structure. The real crystal's pattern can be another.", "It isn't an altermagnet, since a translation takes one spin's atoms to the other's, which makes the two spins' bands the same at every k-point. None of the orders that were searched is one."]}}